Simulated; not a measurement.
{"formula": "Sr6AuP2N", "space_group": "P2_1/c", "property": "relaxed structure and formation energy", "method": {"name": "r²SCAN+rVV10", "program": "dft"}, "notes": ["A learned potential took the relaxation's first steps, and DFT finished it. No distortion of lower symmetry was looked for, except any that an order of spins or orbitals brings, so the crystal may be unstable against one.", "The values with spin–orbit coupling rest on a further run, with no atom moved. All the others leave it out.", "The hull is built from a list of measured and predicted phases of these elements, in the same method. Most of those were relaxed by a learned potential and then loosely by DFT, which in a few left the potential's cell as it was.", "In our tests the cohesive energies of 22 transition metals missed by 0.4 eV per atom on average, and a compound carries its elements' errors in proportion.", "A label such as Sr1 counts that element's sites, in the structure's order.", "Our list of phases has no other structure of this formula, so none was compared.", "Its two gaps alone don't show whether spin–orbit coupling has inverted the bands."], "caution": "Some of these results are doubtful; see the notes after them.", "structure": {"cell": {"a": 7.219, "b": 7.828, "c": 12.127, "beta": 121.3}, "sites": [["Sr", "4e", 0.1439, 0.168, 0.4386], ["Sr", "4e", 0.2644, 0.7114, 0.4174], ["Sr", "4e", 0.4318, 0.0658, 0.2747], ["Au", "2a", 0, 0, 0], ["P", "4e", 0.1865, 0.0989, 0.7327], ["N", "2d", 0.5, 0, 0.5]], "relaxed_in": "r²SCAN+rVV10", "before_relaxation": {"source": "a calculated one from the Alexandria database", "space_group": "P2_1/c", "cell": {"a": 7.272, "b": 7.906, "c": 12.322, "beta": 121.42}, "sites": [["Sr", "4e", 0.1434, 0.1653, 0.4369], ["Sr", "4e", 0.2657, 0.7104, 0.4174], ["Sr", "4e", 0.4321, 0.0635, 0.2745], ["Au", "2a", 0, 0, 0], ["P", "4e", 0.1867, 0.1005, 0.7334], ["N", "2d", 0.5, 0, 0.5]]}}, "values": {"formation_energy_eV_per_atom": -0.929, "energy_above_hull_meV_per_atom": 98, "cohesive_energy_eV_per_atom": 3.67, "band_gap_eV": 0.11, "gap_is_direct": false, "least_direct_gap_eV": 0.23, "density_g_per_cm3": 4.53, "volume_Å3_per_atom": 29.28, "magnetic_order": "none", "formation_energy_with_spin_orbit_eV_per_atom": -0.928, "band_gap_with_spin_orbit_eV": 0.17, "least_direct_gap_with_spin_orbit_eV": 0.29, "dimensions_of_bonding": 3, "is_polar": false, "nearest_neighbours_Å": {"Sr–N": 2.56, "Sr–Au": 3.03, "Sr–P": 3.04}, "neighbours": {"Sr1": "1 N at 2.63 Å, 1 Au at 3.03 Å and 3 P (1 at 3.04, 1 at 3.23 and 1 at 3.46 Å) [SrNP₃, with angles of 92 to 153°]", "Sr2": "1 N at 2.69 Å, 1 Au at 3.06 Å and 2 P at 3.15 and 3.16 Å [SrNP₂, with angles of 95, 102 and 139°]", "Sr3": "1 N at 2.56 Å, 2 P at 3.06 and 3.09 Å and 1 Au at 3.21 Å [SrNP₂, with angles of 97, 105 and 143°]", "Au": "6 Sr (2 at 3.03, 2 at 3.06 and 2 at 3.21 Å) [octahedron, angles 81 to 99°]", "P": "7 Sr at 3.04 to 3.46 Å", "N": "6 Sr (2 at 2.56, 2 at 2.63 and 2 at 2.69 Å) [NSr₆ octahedron]"}, "shortest_distances_of_other_pairs_Å": {"Sr–Sr": 3.63}, "lowest_mixture_of_other_formulas": [{"formula": "Sr3PN", "space_group": "Pnma", "share_of_atoms": 0.5, "formation_energy_eV_per_atom": -1.081, "structure_is_from": "our own calculations"}, {"formula": "Sr5P3", "space_group": "P6_3/mcm", "share_of_atoms": 0.267, "formation_energy_eV_per_atom": -1.217, "structure_is_by_analogy": true}, {"formula": "Sr3Au2", "space_group": "R-3", "share_of_atoms": 0.167, "formation_energy_eV_per_atom": -0.659, "structure_is_from": "the Materials Project"}, {"formula": "SrAu", "space_group": "P2_1/m", "share_of_atoms": 0.067, "formation_energy_eV_per_atom": -0.783, "structure_is_from": "the Materials Project"}], "energy_above_that_mixture_meV_per_atom": 98}, "notes_on_the_results": {"notes": ["With a gap as narrow as this crystal's, r²SCAN+rVV10 can put the wrong valley lowest, as it does in Ge.", "Through its 3 P and 1 N, Sr1 shares edges with 5 Sr, and corners with 13 Sr (Sr–N/P–Sr 77 to 180°). Through their 2 P and 1 N, Sr2 and Sr3 each share edges with 2 Sr, and corners with 13 Sr (Sr–N/P–Sr 77 to 180°). That count leaves out Au.", "The formation energy is relative to fcc Sr (ferromagnetic in r²SCAN+rVV10, unlike the real metal; the moments lower that metal by about 8 meV per Sr atom), fcc Au, black P (measured enthalpies usually start from red P or else from white P, which lies higher) and N₂ molecules.", "No moments survive from a start with parallel spins.", "The band gap is indirect, from a point near k = (0.35, 0, −0.2) to a point near k = (0.17, 0.2, −0.34). At their nearest, the two edges' k-points lie 0.28 Å⁻¹ apart. The least direct gap lies at a point near k = (0.18, 0.17, −0.34). Here k is in the reciprocal axes of the conventional cell.", "In r²SCAN+rVV10, a gap as narrow as this crystal's is often half the real one, or less."], "on_the_method": {"known_error": "On compounds with a large volume per atom in our tests, it missed measured formation enthalpies by 0.06 eV per atom and volumes by 1.7% on average. Its competing phases and elements may have used any of our builds. Put on one zero, their energies agreed within 0.13 meV per atom in nine of ten, but about one magnetic run in fifty ended in another state."}}, "run_times": {"relaxation_and_ground_state": ["The learned potential PET-MAD, first guess at the structure, which DFT may not use (20 atoms): 12 s on 4 vCPUs (AMD EPYC).", "r²SCAN+rVV10 single point, 4 runs (20 atoms): from 12 s (96 k-points) to 80 s (24 k-points, spin-polarised) on 16 vCPUs, summing to 2.0 min.", "r²SCAN+rVV10 single point, 2 runs (20 atoms, 24 k-points): 23 s and 30 s (light settings) on 4 vCPUs (Intel Xeon).", "r²SCAN+rVV10 relaxation (20 atoms, 72 k-points, 6 steps): 46 s on 16 vCPUs (Intel Xeon).", "r²SCAN+rVV10 single point with band energies, 3 runs (20 atoms, 40 k-points): from 16 s (bands at 55 k-points) to 37 s (bands at 98 k-points) on 16 vCPUs, summing to 87 s.", "r²SCAN+rVV10+SOC single point with band energies, 2 runs (20 atoms, 24 k-points): 37 s (with a search for the band edges over many further k-points) and 43 s (bands at 17 k-points) on 16 vCPUs (Intel Xeon).", "Together these used 94 vCPU-minutes."]}}